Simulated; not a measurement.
{"formula": "Eu2CrO3", "space_group": "Immm", "property": "electric field gradients and quadrupole couplings", "method": {"name": "r²SCAN+U (U = 1 eV on Cr)", "program": "dft", "known_error": "In our tests on 74 crystals, none a known magnet or with a U, 83 quadrupole couplings lay typically 10% from the measured ones, but small ones can be far off, and in four salts with nearly degenerate d orbitals Fe's Mössbauer splittings were mostly 1.6 to 3 times too large."}, "notes": ["The gradients are for atoms at rest. Vzz is the tensor's principal value of largest size. A coupling is the size of eQVzz/h, for the isotope's tabulated quadrupole moment Q (Stone, IAEA, INDC(NDS)-0833, 2021). A site's number counts its element's sites in the structure's order.", "Spin–orbit coupling is left out, which can move the gradients at and beside Eu. In our tests it moved some heavy elements' by next to nothing, and Bi's in Bi₂Se₃ by over half.", "We haven't compared a gradient at Eu with measurement, so the known error doesn't cover it.", "The gradients are those of the magnetic state, whose order, uneven filling of the orbitals or slight distortion can give a site a gradient or an asymmetry that the structure's symmetry forbids. Where it makes a site's atoms differ, the largest is given. An NQR line leaves out the hyperfine field of that order, which would split it.", "The remaining notes are on the crystal's structure and ground state.", "r²SCAN can make the volume of a compound of divalent Eu 5% too small.", "r²SCAN+U can choose the wrong magnetic order, or give one to a crystal that really has none."], "caution": "Some of these results are doubtful; see the notes after them.", "structure": {"cell": {"a": 3.479, "b": 3.874, "c": 12.617}, "sites": [["Eu", "4i", 0, 0, 0.3532], ["Cr", "2a", 0, 0, 0], ["O", "2d", 0.5, 0, 0.5], ["O", "4i", 0, 0, 0.1611]], "relaxed_in": "r²SCAN+U (U = 1 eV on Cr)", "starting_structure": "a calculated one from the Open Quantum Materials Database"}, "values": {"sites": {"Eu": {"Vzz_1e21_V_per_m2": -4.16, "asymmetry": 0.32, "isotope": "151Eu", "quadrupole_coupling_size_MHz": 90.9, "highest_NQR_line_MHz": 26.7}, "Cr": {"Vzz_1e21_V_per_m2": 4.82, "asymmetry": 0.69, "isotope": "53Cr", "quadrupole_coupling_size_MHz": 17.5, "highest_NQR_line_MHz": 9.4}, "O1": {"Vzz_1e21_V_per_m2": -3.43, "asymmetry": 0.92, "Vzz_axis": "along c", "isotope": "17O", "quadrupole_coupling_size_MHz": 2.12, "highest_NQR_line_MHz": 0.569}, "O2": {"Vzz_1e21_V_per_m2": 1.58, "asymmetry": 0.66, "Vzz_axis": "along c (towards a neighbouring Cr)", "isotope": "17O", "quadrupole_coupling_size_MHz": 0.977, "highest_NQR_line_MHz": 0.273}}}, "ground_state": {"method": "r²SCAN+U", "program": "dft", "energy_above_hull_meV_per_atom": 45, "magnetic_order": "antiferromagnetic"}, "notes_on_the_results": {"notes": ["By Löwdin's projections, O1's p orbital along the axis of Vzz holds 1.70 electrons, and the two across it 1.64 each on average; O2's p orbital along the axis of Vzz holds 1.63 electrons, and the two across it 1.67 each on average. These counts move charge from anions to cations, so they compare only between sites with like neighbours, and to about 0.03 electron. In our tests an imbalance of under 0.2 electron followed the gradient poorly.", "At Eu and Cr, a coarser mesh of k-points may change the gradient by up to a quarter, or by 0.04 × 10²¹ V/m² where it is small.", "Where the asymmetry is near 1, Vzz's sign and axis say little.", "The remaining notes are on the crystal's structure and ground state.", "The lowest calculated mixture of competing phases rests on the fitted energy of Cr, with which that metal's compounds are usually off by 0.1 eV for each of its atoms, and seldom by over 0.3. Alloys and other metal-rich compounds of Cr are left out in r²SCAN+U, and one of them might lower the mixture.", "In its magnetic order, a distortion strains the crystal by up to 0.3%, which is averaged out in the structure that is given.", "The electrons with a U may settle in several states, and this is the lowest that a search found in this cell.", "r²SCAN puts europium's filled 4f states too high, which often closes a gap. In that functional the crystal's electrons nearly fill whole bands, so the real one may well be a semiconductor."]}, "run_times": {"this_property": ["r²SCAN+U single point with electric field gradients, 2 runs (12 atoms, spin-polarised): 69 s (525 k-points) and 90 s (1,152 k-points) on 16 vCPUs (Intel Xeon).", "r²SCAN+U single point (12 atoms, 512 k-points, spin-polarised): 4.2 min on 16 vCPUs (Intel Xeon).", "Together these used 1.8 vCPU-hours."]}}